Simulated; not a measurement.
{"material": "bilayer WSSe", "family": "van der Waals bilayers", "design": {"layer": "WSSe"}, "joint": "bilayer WSSe", "method": "Two layers in vacuum, at 0 K, with their atoms and lattice relaxed in r²SCAN+rVV10 (PAW, 500 eV, and 700 eV for the lattice). They are also pressed up to 1.2 Å closer and relaxed again, and the lower minimum is kept. Stiffnesses are those between the layers' centres of mass, with each plane of atoms free to move as a whole, and that for shear is the mean of two directions. The parted layers keep the joint's lattice. Where a crystal has two unlike gaps that alternate, only one is calculated. Band gaps are found on a k-mesh, where any spin–orbit shift is r²SCAN's, and any shift to HSE06 is interpolated from a mesh that may be coarser. Energies and forces have no spin–orbit coupling or dipole correction. No other stacking, magnetic order or charge-density wave is sought.", "check_against_measurements": {"summary": "Against the shear modes of few-layer graphene, hBN and 18 stacks of chalcogenides, measured by Raman scattering or pump and probe, the mean shear stiffness was 38% off in a change between two of them, and it met the check's bar only without Bi₂Te₃ (Zhao et al., 2014), which had been set aside beforehand. It was too low in every case, and by 26 to 62% in the tellurides, among them MnBi₂Te₄ (Bartram et al., 2022), the only magnet or ternary, and one crystal's softer direction was threefold off (Froehlicher et al., 2017). Against breathing modes the normal stiffness was too low in 17 of 20 crystals, and most of its error is from Bi₂Te₃ and MnBi₂Te₄, whose measurements others contradict. The gap was 0.15 Å wider on average than 26 bulk crystals' (Crystallography Open Database), or 0.08 Å without the four whose outermost atoms are pnictogens. The work of separation missed its bar, and at 0.19 J/m² off in a change did no better than predicting none.", "properties": {"shear stiffness": {"bar": "met", "least_change_taken_as_resolved": "40%"}, "normal stiffness": {"bar": "missed, with an error in a change of 76% on all 20 crystals, against a bar of 28%, and 104% for predicting no change", "least_change_taken_as_resolved": "80%"}, "gap between the layers": {"bar": "missed, with an error in a change of 0.33 Å, against a bar of 0.15, and 0.64 for predicting no change", "least_change_taken_as_resolved": "0.35 Å"}}, "failed": {"work of separation": "an error in a change of 0.19 J/m², against a bar of 0.10 and 0.19 for predicting no change"}}, "start": "The layers began as those of WS₂ lie, with their elements replaced. Their gap began at 3.09 Å. Once relaxed, they were pressed 1.2 Å closer and relaxed again, which led to the same energy, within 0.002 J/m².", "spins": "The calculation has no spin polarisation.", "k_mesh": [19, 19], "values": {"normal_stiffness_GPa_per_nm": 73.0, "breathing_mode_per_cm": 27.6, "breathing_mode_share_of_rigid_motion": 1.0, "shear_stiffness_GPa_per_nm": 24.5, "shear_modes_per_cm": [16.0, 16.0], "gap_between_outermost_nuclei_angstrom": 3.196, "nearest_atoms": "Se–S", "nearest_distance_angstrom": 3.7, "work_of_separation_J_per_m2": 0.356, "rigid_pull_angstrom_and_J_per_m2": [[-0.361, 0.0732], [-0.181, 0.015], [-0.001, 0.0], [0.179, 0.0098], [0.359, 0.0325], [0.539, 0.061], [0.719, 0.0908], [0.899, 0.1197], [1.079, 0.1464]], "one_layer_as_it_lies_in_the_joint": {"method": "HSE06 plus r²SCAN's spin–orbit shift", "band_gap_eV": 1.94}, "bilayer": {"method": "HSE06 plus r²SCAN's spin–orbit shift", "band_gap_eV": 1.23}}, "structure_before_relaxing": {"lattice_angstrom": [[3.2318, 0.0, 0.0], [-1.6159, 2.7988, 0.0], [0.0, 0.0, 25.92]], "symbols": ["W", "Se", "S", "W", "S", "Se"], "positions_angstrom": [[0.0, 1.866, 9.802], [1.616, 0.933, 11.413], [1.616, 0.933, 8.192], [1.616, 0.933, 16.118], [0.0, 1.866, 14.507], [0.0, 1.866, 17.728]], "layer": [0, 0, 0, 1, 1, 1]}, "structure": {"lattice_angstrom": [[3.2329, 0.0, 0.0], [-1.6165, 2.7998, 0.0], [0.0, 0.0, 25.92]], "symbols": ["W", "Se", "S", "W", "S", "Se"], "positions_angstrom": [[0.0, 1.867, 9.664], [1.616, 0.933, 11.363], [1.616, 0.933, 8.134], [1.616, 0.933, 16.089], [0.0, 1.867, 14.558], [0.0, 1.867, 17.787]], "layer": [0, 0, 0, 1, 1, 1]}, "run_times": ["r²SCAN+rVV10 relaxation of the lattice in the DFT code, 2 runs (6 atoms): 91 to 158 s each on 4 vCPUs (AMD EPYC).", "r²SCAN+rVV10 relaxation, 3 runs (3 to 6 atoms): 12 to 29 s each on 4 vCPUs (AMD EPYC).", "r²SCAN+rVV10 single points, 6 runs (6 atoms): 48 to 367 s each on 4 vCPUs (AMD EPYC).", "r²SCAN+rVV10 band edges, 4 runs (3 to 6 atoms): 7 to 11 s each on 16 vCPUs (AMD EPYC).", "r²SCAN spin–orbit band edges, 2 runs (3 to 6 atoms): 15 to 20 s each on 16 vCPUs (AMD EPYC, Intel Xeon).", "HSE06 band edges, 2 runs (3 to 6 atoms): 11 to 29 s each on 16 vCPUs (AMD EPYC, Intel Xeon)."]}